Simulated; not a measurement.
{"material": "YNi on 3C-SiC(001)", "family": "contacts to silicon carbide", "design": {"semiconductor": "3C-SiC", "face": "(001)", "contact": "YNi"}, "name": "YNi on 3C-SiC(001)", "semiconductor": "3C-SiC", "semiconductor_face": "(001)", "contact": "YNi", "contact_structure": "relaxed from COD 2106095", "contact_space_group": "Pnma", "spin": "none, so any magnetic order is left out", "terminating_element": null, "segregated_element": null, "method": "Periodic cells of alternating semiconductor and contact, each with two interfaces and its own orientation of the contact, which takes the strain. The learned potential PET-MAD chose each cell's endings and arrangement. Our DFT code then relaxed all but the semiconductor's middle in r²SCAN (PAW, 480 eV). A barrier joins r²SCAN's Fermi level to the bulk's HSE06 band edges through the electrostatic potential in that middle, with spin–orbit coupling in the valence edge. It and the interface energy are means of the cell's two interfaces. The interface energy is against the bulk semiconductor and the strained contact, whose strain energy is the learned potential's, at the chemical potentials given, which are in the middle of any range that is left free, and against the pure element for any added atoms. That with no reservoir has each cell at the potentials that favour it least, of those that the two crystals allow. A relaxation has settled once its forces are under 0.12 eV/Å and the next step promises under 0.03 eV, or once they are under 0.35 eV/Å and two steps have gained under 0.03 eV.", "check_against_measurements": {"summary": "This method failed its comparison with measurements on such contacts. Against 8 published barriers of cleanly laid or reacted contacts on bare 6H-SiC, it was 0.39 eV off (root mean square), and 0.18 eV too high on average. Seven more, on oxygen-covered 3C-SiC, were 0.71 eV too low. Over all 15, the difference between two contacts was 0.51 eV off, which is worse than the 0.41 eV of predicting none, and had the right sign in only 12 of 23 pairs that differ by 0.2 eV or more. Most compounds, and interface energies, are unchecked. The calculated gaps are 0.11 to 0.14 eV under the measured ones in Hara's thesis (Kyoto University). So these values are this method's, and aren't known to be a real contact's.", "properties": {}}, "notes": ["every interface is clean and at 0 K; the search lets the outer 3 to 4 Å of each crystal mix, which for a reactive metal can take up most or all of the contact, as that may be only 11 Å thick", "the search is short and can miss the lowest arrangement, and the barriers have no image lowering or band bending", "the k-mesh is shifted to leave out the zone's centre, so states at a band's very edge aren't sampled; a negative barrier means that the Fermi level lies in the band, and its size is rough", "VASP supplied the band edges' small steps from the k-mesh to the true extrema, and the spin–orbit shift"], "electron_barrier_eV": 0.35, "hole_barrier_eV": 1.87, "hse06_band_gap_eV": 2.22, "interface_energy_J_per_m2": 1.32, "interface_energy_with_no_reservoir_J_per_m2": 1.77, "values_are": "means over the cells", "cells_without_a_result": 0, "barrier_standard_error_eV": 0.16, "barrier_standard_error_is": "from the 0.27 eV by which such a contact's cells usually scatter", "chemical_potentials_against_the_elements_eV": {"Si": -0.36, "C": -0.36, "Y": -0.39, "Ni": -0.39}, "cells": [{"contact_face": "(011)", "contact_strains_percent": [0.8, -4.3], "area_angstrom2": 47.4, "formula": "C45Ni14Si50Y16", "electron_barrier_eV": 0.15, "hole_barrier_eV": 2.07, "interface_energy_J_per_m2": 1.22, "k_mesh": [4, 4, 1], "largest_force_eV_per_angstrom": 0.064, "relaxation_settled": true, "thickest_mixed_layer_angstrom": 0.0, "contact_atoms": 30, "contact_atoms_over_3.6_angstrom_from_the_semiconductors": 20, "structure_from_the_learned_potential": {"lattice_angstrom": [[3.079, 6.157, 0.0], [-6.157, 3.079, 0.0], [1.554, 2.307, 34.235]], "species": ["Ni", "Ni", "Y", "Y", "Y", "Y", "Ni", "Si", "Si", "Si", "Si", "Si", "C", "C", "C", "C", "C", "Si", "Si", "Si", "Si", "Si", "C", "C", "C", "C", "C", "Si", "Si", "Si", "Si", "Si", "C", "C", "C", "C", "C", "Si", "Si", "Si", "Si", "Si", "C", "C", "C", "C", "C", "Si", "Si", "Si", "Si", "Si", "C", "C", "C", "C", "C", "Si", "Si", "Si", "Si", "Si", "C", "C", "C", "C", "C", "Si", "Si", "Si", "Si", "Si", "C", "C", "C", "C", "C", "Si", "Si", "Si", "Si", "Si", "C", "C", "C", "C", "C", "Si", "Si", "Si", "Si", "Si", "C", "C", "C", "C", "C", "Si", "Si", "Si", "Si", "Si", "Ni", "Y", "Y", "Y", "Y", "Ni", "Ni", "Ni", "Ni", "Y", "Y", "Y", "Y", "Ni", "Ni", "Ni", "Ni", "Y", "Y", "Y", "Y", "Ni", "Ni"], "cartesian_positions_angstrom": [[-1.659, 7.645, -13.999], [0.257, 2.774, -13.927], [-0.09, 5.377, -12.981], [-2.442, 2.755, -12.958], [-3.51, 6.11, -12.486], [0.111, 0.291, -12.312], [-0.154, 3.003, -11.136], [-1.308, 7.672, -10.439], [1.476, 4.64, -10.38], [-1.702, 4.627, -10.358], [-1.837, 1.53, -10.319], [-4.406, 4.62, -10.279], [-4.629, 3.056, -9.286], [-1.523, 6.168, -9.28], [1.519, 6.154, -9.263], [-4.594, 6.183, -9.244], [-1.555, 3.078, -9.237], [3.071, 6.154, -8.189], [-3.053, 6.19, -8.166], [-0.002, 3.078, -8.161], [-0.011, 6.147, -8.158], [-3.09, 3.079, -8.152], [0.002, 1.533, -7.099], [-3.079, 4.632, -7.093], [-3.076, 7.713, -7.083], [-0.006, 7.694, -7.082], [-0.001, 4.615, -7.078], [-4.618, 4.622, -5.993], [-1.538, 1.538, -5.992], [-1.542, 4.618, -5.987], [1.541, 4.62, -5.986], [-1.541, 7.702, -5.982], [-4.617, 3.085, -4.903], [1.539, 3.08, -4.905], [1.539, 6.16, -4.904], [-1.54, 3.077, -4.906], [-1.541, 6.158, -4.903], [0.0, 6.157, -3.81], [-3.079, 3.079, -3.81], [-3.079, 6.157, -3.81], [0.0, 0.0, -3.81], [0.0, 3.079, -3.81], [-3.079, 1.539, -2.721], [-3.079, 4.618, -2.721], [-3.079, 7.696, -2.721], [0.0, 1.539, -2.721], [0.0, 4.618, -2.721], [1.539, 4.618, -1.633], [-1.539, 1.539, -1.633], [-1.539, 4.618, -1.633], [-1.539, 7.696, -1.633], [-4.618, 4.618, -1.633], [1.539, 6.157, -0.544], [-1.539, 3.079, -0.544], [-1.539, 6.157, -0.544], [-4.618, 3.079, -0.544], [1.539, 3.079, -0.544], [-3.079, 6.157, 0.544], [0.0, 0.0, 0.544], [0.0, 3.079, 0.544], [0.0, 6.157, 0.544], [-3.079, 3.079, 0.544], [-3.079, 7.696, 1.633], [0.0, 1.539, 1.633], [0.0, 4.618, 1.633], [-3.079, 1.539, 1.633], [-3.079, 4.618, 1.633], [-1.539, 4.618, 2.721], [-1.539, 7.696, 2.721], [-4.618, 4.618, 2.721], [1.539, 4.618, 2.721], [-1.539, 1.539, 2.721], [-1.539, 6.157, 3.81], [-4.618, 3.079, 3.81], [1.539, 3.079, 3.81], [1.539, 6.157, 3.81], [-1.539, 3.079, 3.81], [0.001, 3.078, 4.897], [-0.002, 6.156, 4.899], [-3.077, 3.076, 4.892], [-3.077, 6.153, 4.895], [-0.001, 0.0, 4.894], [-3.085, 7.694, 5.987], [-3.062, 4.61, 5.988], [-0.008, 7.698, 5.994], [0.009, 1.538, 5.993], [-0.01, 4.617, 6.0], [-1.538, 1.553, 7.061], [1.533, 4.607, 7.064], [-4.592, 4.593, 7.062], [-1.556, 7.701, 7.072], [-1.541, 4.616, 7.096], [1.537, 6.165, 8.135], [-4.604, 6.126, 8.145], [-1.571, 6.162, 8.179], [-4.605, 3.066, 8.18], [-1.542, 3.088, 8.202], [-0.023, 6.432, 9.189], [0.02, 0.171, 9.247], [0.024, 2.841, 9.237], [-3.103, 6.162, 9.307], [-3.092, 2.91, 9.331], [1.506, 4.768, 10.058], [-1.23, 4.615, 11.215], [-1.746, 1.141, 11.509], [-4.608, 5.268, 11.797], [-2.312, 7.901, 11.898], [1.143, 4.789, 12.85], [-3.077, 3.083, 12.912], [-0.304, 0.553, 13.695], [-2.425, 5.465, 13.594], [-0.735, 3.276, 14.491], [-0.052, 6.74, 14.562], [-4.218, 3.949, 15.27], [-3.566, 7.433, 15.266], [-0.758, 0.926, 16.154], [-1.896, 5.33, 16.172], [0.697, 2.823, 16.985], [-1.254, 7.636, 16.999], [0.415, 5.516, 17.902], [-1.982, 2.89, 17.866], [-3.127, 6.227, 18.654], [-5.497, 3.556, 18.597], [0.276, 3.144, 19.547], [-0.705, 7.522, 19.484]]}, "structure_relaxed_in_r2scan": {"lattice_angstrom": [[3.079, 6.157, 0.0], [-6.157, 3.079, 0.0], [1.631, 2.428, 34.288]], "species": ["Ni", "Ni", "Y", "Y", "Y", "Y", "Ni", "Si", "Si", "Si", "Si", "Si", "C", "C", "C", "C", "C", "Si", "Si", "Si", "Si", "Si", "C", "C", "C", "C", "C", "Si", "Si", "Si", "Si", "Si", "C", "C", "C", "C", "C", "Si", "Si", "Si", "Si", "Si", "C", "C", "C", "C", "C", "Si", "Si", "Si", "Si", "Si", "C", "C", "C", "C", "C", "Si", "Si", "Si", "Si", "Si", "C", "C", "C", "C", "C", "Si", "Si", "Si", "Si", "Si", "C", "C", "C", "C", "C", "Si", "Si", "Si", "Si", "Si", "C", "C", "C", "C", "C", "Si", "Si", "Si", "Si", "Si", "C", "C", "C", "C", "C", "Si", "Si", "Si", "Si", "Si", "Ni", "Y", "Y", "Y", "Y", "Ni", "Ni", "Ni", "Ni", "Y", "Y", "Y", "Y", "Ni", "Ni", "Ni", "Ni", "Y", "Y", "Y", "Y", "Ni", "Ni"], "cartesian_positions_angstrom": [[-1.675, 7.568, -14.068], [0.202, 2.75, -13.897], [-0.092, 5.327, -13.012], [-2.506, 2.711, -12.947], [-3.475, 6.109, -12.485], [0.091, 0.311, -12.363], [-0.19, 3.024, -11.155], [-1.355, 7.695, -10.415], [1.497, 4.634, -10.397], [-1.724, 4.624, -10.384], [-1.83, 1.525, -10.347], [-4.425, 4.609, -10.299], [-4.622, 3.068, -9.248], [-1.526, 6.162, -9.272], [1.517, 6.144, -9.268], [-4.582, 6.182, -9.24], [-1.556, 3.08, -9.238], [3.07, 6.159, -8.185], [-3.049, 6.186, -8.16], [-0.0, 3.076, -8.171], [-0.011, 6.14, -8.165], [-3.087, 3.079, -8.147], [-0.001, 1.537, -7.088], [-3.075, 4.63, -7.08], [-3.074, 7.713, -7.074], [-0.002, 7.689, -7.077], [0.001, 4.609, -7.076], [-4.618, 4.623, -5.992], [-1.539, 1.537, -5.99], [-1.539, 4.616, -5.985], [1.541, 4.618, -5.988], [-1.538, 7.701, -5.984], [-4.616, 3.083, -4.9], [1.539, 3.08, -4.9], [1.54, 6.157, -4.9], [-1.54, 3.076, -4.9], [-1.539, 6.158, -4.899], [0.0, 6.157, -3.81], [-3.079, 3.079, -3.81], [-3.079, 6.157, -3.81], [0.0, 0.0, -3.81], [0.0, 3.079, -3.81], [-3.079, 1.539, -2.721], [-3.079, 4.618, -2.721], [-3.079, 7.696, -2.721], [0.0, 1.539, -2.721], [0.0, 4.618, -2.721], [1.539, 4.618, -1.633], [-1.539, 1.539, -1.633], [-1.539, 4.618, -1.633], [-1.539, 7.696, -1.633], [-4.618, 4.618, -1.633], [1.539, 6.157, -0.544], [-1.539, 3.079, -0.544], [-1.539, 6.157, -0.544], [-4.618, 3.079, -0.544], [1.539, 3.079, -0.544], [-3.079, 6.157, 0.544], [0.0, 0.0, 0.544], [0.0, 3.079, 0.544], [0.0, 6.157, 0.544], [-3.079, 3.079, 0.544], [-3.079, 7.696, 1.633], [0.0, 1.539, 1.633], [0.0, 4.618, 1.633], [-3.079, 1.539, 1.633], [-3.079, 4.618, 1.633], [-1.539, 4.618, 2.721], [-1.539, 7.696, 2.721], [-4.618, 4.618, 2.721], [1.539, 4.618, 2.721], [-1.539, 1.539, 2.721], [-1.539, 6.157, 3.81], [-4.618, 3.079, 3.81], [1.539, 3.079, 3.81], [1.539, 6.157, 3.81], [-1.539, 3.079, 3.81], [0.002, 3.079, 4.901], [-0.0, 6.156, 4.9], [-3.077, 3.076, 4.896], [-3.078, 6.154, 4.897], [-0.002, -0.0, 4.896], [-3.09, 7.696, 5.986], [-3.064, 4.612, 5.982], [-0.009, 7.695, 5.992], [0.01, 1.536, 5.99], [-0.0, 4.62, 5.996], [-1.537, 1.55, 7.065], [1.534, 4.609, 7.082], [-4.591, 4.597, 7.066], [-1.562, 7.705, 7.075], [-1.537, 4.621, 7.089], [1.538, 6.168, 8.156], [-4.603, 6.12, 8.157], [-1.58, 6.168, 8.17], [-4.601, 3.072, 8.172], [-1.53, 3.086, 8.162], [-0.056, 6.434, 9.224], [0.041, 0.189, 9.276], [0.01, 2.87, 9.263], [-3.093, 6.151, 9.332], [-3.067, 2.936, 9.308], [1.52, 4.804, 10.009], [-1.224, 4.612, 11.26], [-1.752, 1.173, 11.467], [-4.615, 5.274, 11.791], [-2.31, 7.887, 11.893], [1.187, 4.794, 12.813], [-3.078, 3.067, 12.962], [-0.364, 0.515, 13.712], [-2.474, 5.424, 13.663], [-0.742, 3.272, 14.514], [-0.075, 6.74, 14.563], [-4.255, 3.941, 15.298], [-3.597, 7.428, 15.314], [-0.775, 0.934, 16.14], [-1.913, 5.348, 16.163], [0.68, 2.838, 17.035], [-1.272, 7.642, 17.042], [0.405, 5.551, 17.94], [-1.988, 2.916, 17.846], [-3.118, 6.271, 18.692], [-5.505, 3.604, 18.623], [0.261, 3.247, 19.558], [-0.68, 7.617, 19.5]]}}, {"contact_face": "(100)", "contact_strains_percent": [4.5, -5.3], "area_angstrom2": 66.3, "formula": "C70Ni20Si76Y24", "electron_barrier_eV": 0.44, "hole_barrier_eV": 1.78, "interface_energy_J_per_m2": 1.4, "rough_electron_barriers_at_the_semiconductors_upper_and_lower_faces_from_the_field_in_its_middle_eV": [0.73, 0.16], "k_mesh": [4, 4, 1], "largest_force_eV_per_angstrom": 0.097, "relaxation_settled": true, "thickest_mixed_layer_angstrom": 0.0, "contact_atoms": 44, "contact_atoms_over_3.6_angstrom_from_the_semiconductors": 30, "structure_from_the_learned_potential": {"lattice_angstrom": [[3.079, 6.157, 0.0], [-9.236, 3.079, 0.0], [4.85, 1.757, 37.189]], "species": ["Ni", "Ni", "Ni", "Y", "Y", "Y", "Y", "Y", "Y", "Ni", "Ni", "Si", "Si", "Si", "Si", "Si", "Si", "Si", "C", "C", "C", "C", "C", "C", "C", "Si", "Si", "Si", "Si", "Si", "Si", "Si", "C", "C", "C", "C", "C", "C", "C", "Si", "Si", "Si", "Si", "Si", "Si", "Si", "C", "C", "C", "C", "C", "C", "C", "Si", "Si", "Si", "Si", "Si", "Si", "Si", "C", "C", "C", "C", "C", "C", "C", "Si", "Si", "Si", "Si", "Si", "Si", "Si", "C", "C", "C", "C", "C", "C", "C", "Si", "Si", "Si", "Si", "Si", "Si", "Si", "C", "C", "C", "C", "C", "C", "C", "Si", "Si", "Si", "Si", "Si", "Si", "Si", "C", "C", "C", "C", "C", "C", "C", "Si", "Si", "Si", "Si", "Si", "Si", "Si", "C", "C", "C", "C", "C", "C", "C", "Si", "Si", "Si", "Si", "Si", "Si", "Si", "C", "C", "C", "C", "C", "C", "C", "Si", "Si", "Si", "Si", "Si", "Si", "Si", "C", "C", "C", "C", "C", "C", "C", "Si", "Si", "Si", "Si", "Si", "Si", "Y", "Y", "Y", "Y", "Y", "Y", "Ni", "Ni", "Ni", "Ni", "Ni", "Ni", "Y", "Y", "Y", "Y", "Y", "Y", "Ni", "Ni", "Ni", "Ni", "Ni", "Ni", "Y", "Y", "Y", "Y", "Y", "Y", "Ni", "Ni", "Ni"], "cartesian_positions_angstrom": [[-6.115, 4.66, -14.585], [-1.169, 0.418, -14.425], [-1.917, 5.952, -14.387], [-1.512, 3.112, -13.256], [-6.804, 6.719, -13.178], [-5.294, 2.595, -13.216], [-8.611, 3.605, -12.589], [-3.506, 5.83, -12.329], [0.079, 6.18, -12.284], [0.443, 3.121, -11.169], [-3.417, 3.09, -11.119], [-1.52, 4.455, -10.419], [-1.464, 1.722, -10.421], [-4.766, 7.716, -10.382], [-1.787, 7.646, -10.383], [1.888, 4.675, -10.331], [-4.994, 4.548, -10.276], [-7.358, 4.683, -10.237], [1.543, 6.245, -9.347], [-1.53, 6.091, -9.348], [-4.61, 6.143, -9.301], [-7.711, 3.1, -9.27], [-4.65, 3.01, -9.228], [1.561, 3.147, -9.203], [-1.537, 3.086, -9.143], [0.005, 6.167, -8.224], [-3.072, 6.123, -8.208], [-0.007, 0.05, -8.185], [-6.134, 6.183, -8.143], [-6.181, 3.051, -8.147], [-3.1, 3.061, -8.132], [0.018, 3.108, -8.118], [-3.082, 7.661, -7.097], [-6.152, 7.733, -7.092], [-3.089, 1.516, -7.089], [0.008, 4.657, -7.087], [-6.156, 4.617, -7.087], [-3.089, 4.617, -7.088], [0.004, 1.553, -7.071], [-1.54, 4.628, -5.993], [-1.544, 1.539, -5.988], [-1.544, 7.681, -5.99], [-4.616, 7.697, -5.989], [1.544, 4.636, -5.989], [-4.62, 4.618, -5.985], [-7.694, 4.621, -5.982], [-1.541, 3.084, -4.91], [-1.543, 6.155, -4.898], [-7.695, 6.167, -4.907], [1.541, 6.164, -4.898], [-4.619, 3.072, -4.909], [-4.622, 6.158, -4.903], [-7.692, 3.079, -4.903], [0.0, 0.0, -3.81], [0.0, 3.079, -3.81], [-6.157, 3.079, -3.81], [-6.157, 6.157, -3.81], [0.0, 6.157, -3.81], [-3.079, 3.079, -3.81], [-3.079, 6.157, -3.81], [0.0, 1.539, -2.721], [0.0, 4.618, -2.721], [-6.157, 4.618, -2.721], [-6.157, 7.696, -2.721], [-3.079, 1.539, -2.721], [-3.079, 4.618, -2.721], [-3.079, 7.696, -2.721], [-4.618, 7.696, -1.633], [-7.696, 4.618, -1.633], [-4.618, 1.539, -1.633], [-4.618, 4.618, -1.633], [1.539, 4.618, -1.633], [-1.539, 1.539, -1.633], [-1.539, 4.618, -1.633], [-7.696, 3.079, -0.544], [-7.696, 6.157, -0.544], [-4.618, 3.079, -0.544], [-4.618, 6.157, -0.544], [1.539, 6.157, -0.544], [-1.539, 3.079, -0.544], [-1.539, 6.157, -0.544], [-3.079, 6.157, 0.544], [-6.157, 3.079, 0.544], [0.0, 6.157, 0.544], [-3.079, 3.079, 0.544], [-6.157, 6.157, 0.544], [0.0, 0.0, 0.544], [0.0, 3.079, 0.544], [-3.079, 7.696, 1.633], [-6.157, 4.618, 1.633], [-3.079, 1.539, 1.633], [-3.079, 4.618, 1.633], [-6.157, 7.696, 1.633], [0.0, 1.539, 1.633], [0.0, 4.618, 1.633], [-1.539, 4.618, 2.721], [-4.618, 1.539, 2.721], [1.539, 4.618, 2.721], [-1.539, 1.539, 2.721], [-4.618, 4.618, 2.721], [-4.618, 7.696, 2.721], [-7.696, 4.618, 2.721], [-1.539, 6.157, 3.81], [-4.618, 3.079, 3.81], [1.539, 6.157, 3.81], [-1.539, 3.079, 3.81], [-4.618, 6.157, 3.81], [-7.696, 3.079, 3.81], [1.539, 3.079, 3.81], [0.0, 3.076, 4.9], [0.002, 6.153, 4.9], [-6.156, 6.156, 4.9], [0.0, -0.002, 4.901], [-3.078, 3.076, 4.899], [-3.078, 6.157, 4.899], [-6.158, 3.08, 4.9], [-3.078, 4.616, 5.986], [-3.082, 7.698, 5.988], [-3.075, 1.534, 5.988], [0.001, 4.613, 5.992], [-6.158, 4.619, 5.992], [-6.158, 7.694, 5.992], [0.002, 1.538, 5.992], [-1.539, 7.692, 7.071], [-1.542, 4.608, 7.079], [-4.613, 4.62, 7.078], [-1.537, 1.528, 7.082], [-4.619, 7.7, 7.084], [1.54, 4.608, 7.086], [-7.695, 4.621, 7.086], [-4.597, 3.079, 8.155], [-1.561, 6.149, 8.155], [-1.53, 3.065, 8.172], [-4.626, 6.161, 8.172], [1.535, 6.138, 8.177], [-7.69, 3.091, 8.178], [-7.693, 6.153, 8.2], [-0.043, 6.164, 9.245], [-6.112, 3.061, 9.248], [3.079, 6.152, 9.26], [-3.072, 3.031, 9.269], [-3.085, 6.19, 9.27], [-0.011, 3.061, 9.274], [-6.141, 6.165, 9.277], [-3.081, 1.504, 10.299], [-3.077, 7.719, 10.299], [-3.079, 4.61, 10.313], [-0.052, 4.596, 10.343], [-6.105, 4.634, 10.353], [0.001, 1.539, 10.395], [-6.156, 7.688, 10.398], [-1.623, 1.187, 11.349], [-4.528, 8.055, 11.353], [1.48, 4.89, 11.397], [-7.644, 4.335, 11.4], [-1.594, 4.654, 11.44], [-4.562, 4.518, 11.449], [-1.541, 7.656, 12.095], [-5.978, 6.41, 13.106], [-0.183, 2.802, 13.155], [-3.113, 4.612, 14.015], [1.094, 5.957, 14.118], [-7.239, 3.351, 14.165], [-3.656, 7.04, 15.15], [-2.52, 2.18, 15.196], [-7.67, 6.147, 15.272], [-1.309, 6.637, 15.421], [-0.211, 1.334, 15.622], [-5.394, 5.357, 15.643], [-5.908, 7.926, 16.701], [-4.845, 2.837, 16.695], [-0.739, 3.957, 16.635], [-7.435, 4.847, 17.706], [-3.292, 5.922, 17.641], [-2.281, 0.839, 17.657], [-6.927, 2.332, 18.744], [-2.806, 3.41, 18.737], [1.278, 4.438, 18.701], [0.017, 0.072, 19.204], [-5.132, 4.126, 19.213], [-1.015, 5.187, 19.203], [-5.658, 6.716, 20.239], [-4.654, 1.577, 20.26], [-0.496, 2.718, 20.268], [-7.224, 3.593, 21.288], [-3.121, 4.579, 21.282], [1.126, 5.809, 21.213], [-3.665, 7.073, 22.309], [-2.59, 2.073, 22.367], [1.546, 3.189, 22.327]]}, "structure_relaxed_in_r2scan": {"lattice_angstrom": [[3.079, 6.157, 0.0], [-9.236, 3.079, 0.0], [4.878, 1.711, 37.19]], "species": ["Ni", "Ni", "Ni", "Y", "Y", "Y", "Y", "Y", "Y", "Ni", "Ni", "Si", "Si", "Si", "Si", "Si", "Si", "Si", "C", "C", "C", "C", "C", "C", "C", "Si", "Si", "Si", "Si", "Si", "Si", "Si", "C", "C", "C", "C", "C", "C", "C", "Si", "Si", "Si", "Si", "Si", "Si", "Si", "C", "C", "C", "C", "C", "C", "C", "Si", "Si", "Si", "Si", "Si", "Si", "Si", "C", "C", "C", "C", "C", "C", "C", "Si", "Si", "Si", "Si", "Si", "Si", "Si", "C", "C", "C", "C", "C", "C", "C", "Si", "Si", "Si", "Si", "Si", "Si", "Si", "C", "C", "C", "C", "C", "C", "C", "Si", "Si", "Si", "Si", "Si", "Si", "Si", "C", "C", "C", "C", "C", "C", "C", "Si", "Si", "Si", "Si", "Si", "Si", "Si", "C", "C", "C", "C", "C", "C", "C", "Si", "Si", "Si", "Si", "Si", "Si", "Si", "C", "C", "C", "C", "C", "C", "C", "Si", "Si", "Si", "Si", "Si", "Si", "Si", "C", "C", "C", "C", "C", "C", "C", "Si", "Si", "Si", "Si", "Si", "Si", "Y", "Y", "Y", "Y", "Y", "Y", "Ni", "Ni", "Ni", "Ni", "Ni", "Ni", "Y", "Y", "Y", "Y", "Y", "Y", "Ni", "Ni", "Ni", "Ni", "Ni", "Ni", "Y", "Y", "Y", "Y", "Y", "Y", "Ni", "Ni", "Ni"], "cartesian_positions_angstrom": [[-6.126, 4.668, -14.512], [-1.163, 0.476, -14.45], [-1.965, 5.908, -14.406], [-1.534, 3.074, -13.223], [-6.918, 6.715, -13.187], [-5.364, 2.496, -13.233], [-8.679, 3.533, -12.492], [-3.587, 5.751, -12.382], [0.013, 6.174, -12.339], [0.384, 3.125, -11.137], [-3.458, 3.051, -11.138], [-1.564, 4.462, -10.438], [-1.502, 1.701, -10.44], [-4.637, 7.709, -10.395], [-1.803, 7.623, -10.403], [1.82, 4.703, -10.397], [-4.976, 4.534, -10.269], [-7.351, 4.693, -10.276], [1.539, 6.237, -9.332], [-1.533, 6.087, -9.335], [-4.602, 6.145, -9.277], [-7.709, 3.094, -9.263], [-4.648, 2.992, -9.215], [1.571, 3.165, -9.218], [-1.535, 3.081, -9.152], [0.002, 6.16, -8.218], [-3.066, 6.114, -8.197], [-0.009, 0.048, -8.19], [-6.136, 6.191, -8.15], [-6.176, 3.046, -8.145], [-3.094, 3.051, -8.136], [0.021, 3.109, -8.134], [-3.082, 7.66, -7.084], [-6.153, 7.733, -7.084], [-3.085, 1.514, -7.079], [0.009, 4.647, -7.08], [-6.156, 4.62, -7.089], [-3.087, 4.606, -7.077], [0.011, 1.554, -7.072], [-1.538, 4.621, -5.993], [-1.539, 1.539, -5.991], [-1.541, 7.682, -5.989], [-4.617, 7.697, -5.989], [1.542, 4.634, -5.988], [-4.62, 4.616, -5.987], [-7.692, 4.622, -5.986], [-1.54, 3.08, -4.905], [-1.542, 6.153, -4.897], [-7.694, 6.164, -4.904], [1.543, 6.164, -4.897], [-4.619, 3.073, -4.905], [-4.623, 6.157, -4.901], [-7.691, 3.08, -4.902], [0.0, 0.0, -3.81], [0.0, 3.079, -3.81], [-6.157, 3.079, -3.81], [-6.157, 6.157, -3.81], [0.0, 6.157, -3.81], [-3.079, 3.079, -3.81], [-3.079, 6.157, -3.81], [0.0, 1.539, -2.721], [0.0, 4.618, -2.721], [-6.157, 4.618, -2.721], [-6.157, 7.696, -2.721], [-3.079, 1.539, -2.721], [-3.079, 4.618, -2.721], [-3.079, 7.696, -2.721], [-4.618, 7.696, -1.633], [-7.696, 4.618, -1.633], [-4.618, 1.539, -1.633], [-4.618, 4.618, -1.633], [1.539, 4.618, -1.633], [-1.539, 1.539, -1.633], [-1.539, 4.618, -1.633], [-7.696, 3.079, -0.544], [-7.696, 6.157, -0.544], [-4.618, 3.079, -0.544], [-4.618, 6.157, -0.544], [1.539, 6.157, -0.544], [-1.539, 3.079, -0.544], [-1.539, 6.157, -0.544], [-3.079, 6.157, 0.544], [-6.157, 3.079, 0.544], [0.0, 6.157, 0.544], [-3.079, 3.079, 0.544], [-6.157, 6.157, 0.544], [0.0, 0.0, 0.544], [0.0, 3.079, 0.544], [-3.079, 7.696, 1.633], [-6.157, 4.618, 1.633], [-3.079, 1.539, 1.633], [-3.079, 4.618, 1.633], [-6.157, 7.696, 1.633], [0.0, 1.539, 1.633], [0.0, 4.618, 1.633], [-1.539, 4.618, 2.721], [-4.618, 1.539, 2.721], [1.539, 4.618, 2.721], [-1.539, 1.539, 2.721], [-4.618, 4.618, 2.721], [-4.618, 7.696, 2.721], [-7.696, 4.618, 2.721], [-1.539, 6.157, 3.81], [-4.618, 3.079, 3.81], [1.539, 6.157, 3.81], [-1.539, 3.079, 3.81], [-4.618, 6.157, 3.81], [-7.696, 3.079, 3.81], [1.539, 3.079, 3.81], [-0.0, 3.079, 4.903], [0.001, 6.157, 4.902], [-6.157, 6.157, 4.902], [0.0, -0.002, 4.902], [-3.079, 3.078, 4.902], [-3.078, 6.158, 4.901], [-6.158, 3.082, 4.901], [-3.078, 4.618, 5.984], [-3.082, 7.7, 5.985], [-3.075, 1.537, 5.987], [0.001, 4.618, 5.988], [-6.159, 4.62, 5.99], [-6.159, 7.696, 5.989], [0.0, 1.538, 5.987], [-1.541, 7.695, 7.072], [-1.543, 4.613, 7.08], [-4.614, 4.624, 7.079], [-1.537, 1.534, 7.082], [-4.619, 7.703, 7.082], [1.538, 4.614, 7.083], [-7.697, 4.623, 7.082], [-4.604, 3.08, 8.147], [-1.56, 6.155, 8.153], [-1.537, 3.07, 8.164], [-4.623, 6.168, 8.166], [1.535, 6.144, 8.174], [-7.692, 3.092, 8.173], [-7.69, 6.159, 8.181], [-0.041, 6.17, 9.248], [-6.118, 3.067, 9.251], [3.08, 6.159, 9.26], [-3.08, 3.038, 9.264], [-3.087, 6.195, 9.273], [-0.003, 3.067, 9.254], [-6.146, 6.174, 9.269], [-3.08, 1.51, 10.31], [-3.085, 7.729, 10.315], [-3.085, 4.613, 10.308], [-0.032, 4.597, 10.329], [-6.126, 4.639, 10.33], [0.009, 1.545, 10.384], [-6.163, 7.701, 10.405], [-1.614, 1.279, 11.375], [-4.534, 8.024, 11.389], [1.483, 4.856, 11.41], [-7.646, 4.402, 11.409], [-1.584, 4.558, 11.425], [-4.589, 4.59, 11.454], [-1.546, 7.646, 12.128], [-5.936, 6.417, 13.21], [-0.202, 2.856, 13.247], [-3.09, 4.615, 14.006], [1.136, 5.992, 14.108], [-7.232, 3.336, 14.139], [-3.629, 7.002, 15.182], [-2.522, 2.178, 15.19], [-7.632, 6.075, 15.351], [-1.255, 6.594, 15.422], [-0.172, 1.306, 15.66], [-5.371, 5.34, 15.699], [-5.885, 7.903, 16.721], [-4.846, 2.796, 16.659], [-0.704, 3.957, 16.655], [-7.437, 4.812, 17.766], [-3.284, 5.878, 17.678], [-2.262, 0.84, 17.672], [-6.898, 2.307, 18.726], [-2.797, 3.397, 18.734], [1.29, 4.453, 18.725], [0.019, 0.011, 19.238], [-5.126, 4.05, 19.223], [-1.018, 5.136, 19.253], [-5.647, 6.673, 20.22], [-4.654, 1.522, 20.278], [-0.496, 2.68, 20.264], [-7.222, 3.549, 21.301], [-3.12, 4.54, 21.319], [1.119, 5.766, 21.26], [-3.674, 7.003, 22.307], [-2.597, 2.059, 22.364], [1.553, 3.116, 22.305]]}}, {"contact_face": "(101)", "contact_strains_percent": [7.0, -3.8], "area_angstrom2": 75.8, "formula": "C72Ni25Si80Y29", "electron_barrier_eV": 0.46, "hole_barrier_eV": 1.76, "interface_energy_J_per_m2": 1.35, "rough_electron_barriers_at_the_semiconductors_upper_and_lower_faces_from_the_field_in_its_middle_eV": [0.58, 0.34], "k_mesh": [4, 4, 1], "largest_force_eV_per_angstrom": 0.099, "relaxation_settled": true, "thickest_mixed_layer_angstrom": 0.0, "contact_atoms": 54, "contact_atoms_over_3.6_angstrom_from_the_semiconductors": 40, "structure_from_the_learned_potential": {"lattice_angstrom": [[6.157, 6.157, 0.0], [-6.157, 6.157, 0.0], [3.988, -0.719, 36.419]], "species": ["Y", "Y", "Ni", "Ni", "Ni", "Ni", "Ni", "Ni", "Ni", "Ni", "Y", "Y", "Y", "Y", "Y", "Y", "Y", "Si", "Si", "Si", "Si", "Si", "Si", "Si", "Si", "C", "C", "C", "C", "C", "C", "C", "C", "Si", "Si", "Si", "Si", "Si", "Si", "Si", "Si", "C", "C", "C", "C", "C", "C", "C", "C", "Si", "Si", "Si", "Si", "Si", "Si", "Si", "Si", "C", "C", "C", "C", "C", "C", "C", "C", "Si", "Si", "Si", "Si", "Si", "Si", "Si", "Si", "C", "C", "C", "C", "C", "C", "C", "C", "Si", "Si", "Si", "Si", "Si", "Si", "Si", "Si", "C", "C", "C", "C", "C", "C", "C", "C", "Si", "Si", "Si", "Si", "Si", "Si", "Si", "Si", "C", "C", "C", "C", "C", "C", "C", "C", "Si", "Si", "Si", "Si", "Si", "Si", "Si", "Si", "C", "C", "C", "C", "C", "C", "C", "C", "Si", "Si", "Si", "Si", "Si", "Si", "Si", "Si", "C", "C", "C", "C", "C", "C", "C", "C", "Si", "Si", "Si", "Si", "Si", "Si", "Si", "Si", "C", "C", "C", "C", "C", "C", "C", "C", "Si", "Si", "Si", "Si", "Si", "Si", "Si", "Si", "Ni", "Ni", "Y", "Y", "Y", "Y", "Y", "Y", "Ni", "Ni", "Ni", "Ni", "Ni", "Ni", "Ni", "Y", "Y", "Y", "Y", "Y", "Y", "Y", "Y", "Ni", "Ni", "Ni", "Ni", "Ni", "Ni", "Ni", "Ni", "Y", "Y", "Y", "Y", "Y", "Y"], "cartesian_positions_angstrom": [[2.098, 4.227, -15.419], [-1.039, 1.1, -15.402], [-0.922, 4.089, -15.323], [2.214, 7.16, -15.178], [-5.144, 5.228, -14.94], [-2.125, 8.403, -14.837], [-4.47, 7.744, -14.246], [-1.447, 10.719, -14.151], [0.423, 5.872, -14.107], [-2.74, 2.843, -14.064], [-2.412, 5.857, -13.641], [0.356, 8.614, -13.497], [-0.046, 3.415, -12.836], [2.928, 6.242, -12.539], [-5.816, 6.025, -12.529], [-2.946, 9.097, -12.097], [-3.127, 3.205, -11.521], [-1.213, 7.64, -10.393], [1.183, 7.652, -10.364], [1.302, 4.613, -10.358], [-1.139, 4.69, -10.353], [-1.292, 10.839, -10.338], [-1.236, 1.482, -10.327], [1.264, 1.538, -10.293], [1.149, 10.828, -10.226], [-1.546, 9.226, -9.324], [-1.546, 3.098, -9.303], [1.533, 9.23, -9.28], [1.527, 6.151, -9.267], [1.536, 3.084, -9.249], [-1.493, 6.166, -9.249], [-4.644, 6.181, -9.196], [4.628, 6.162, -9.2], [-3.06, 6.163, -8.203], [-3.071, 9.233, -8.201], [-3.078, 3.082, -8.192], [3.068, 6.164, -8.191], [-0.015, 9.232, -8.173], [-0.01, 3.087, -8.155], [0.012, 6.159, -8.132], [6.145, 6.168, -8.093], [-3.075, 4.618, -7.11], [-3.068, 7.701, -7.105], [3.078, 4.615, -7.104], [3.072, 7.707, -7.102], [0.001, 7.706, -7.075], [-0.002, 4.618, -7.068], [-0.006, 10.759, -7.068], [-0.009, 1.562, -7.056], [-4.612, 4.614, -5.992], [-4.608, 7.704, -5.992], [1.546, 4.614, -5.99], [-1.543, 7.699, -5.989], [-1.545, 4.618, -5.989], [4.608, 4.614, -5.988], [1.542, 7.704, -5.988], [4.606, 7.705, -5.983], [-1.545, 3.083, -4.899], [-1.542, 6.158, -4.905], [-4.615, 6.158, -4.91], [1.544, 3.079, -4.901], [1.542, 6.159, -4.908], [1.543, 9.238, -4.901], [-1.543, 9.235, -4.9], [4.613, 6.159, -4.906], [0.0, 0.0, -3.81], [0.0, 3.079, -3.81], [-3.079, 3.079, -3.81], [-3.079, 6.157, -3.81], [3.079, 3.079, -3.81], [3.079, 6.157, -3.81], [0.0, 6.157, -3.81], [0.0, 9.236, -3.81], [0.0, 1.539, -2.721], [0.0, 4.618, -2.721], [-3.079, 4.618, -2.721], [-3.079, 7.696, -2.721], [3.079, 4.618, -2.721], [3.079, 7.696, -2.721], [0.0, 7.696, -2.721], [0.0, 10.775, -2.721], [1.539, 10.775, -1.633], [1.539, 1.539, -1.633], [4.618, 7.696, -1.633], [-1.539, 4.618, -1.633], [-1.539, 7.696, -1.633], [4.618, 4.618, -1.633], [1.539, 4.618, -1.633], [1.539, 7.696, -1.633], [-4.618, 6.157, -0.544], [1.539, 3.079, -0.544], [-1.539, 3.079, -0.544], [-1.539, 6.157, -0.544], [-1.539, 9.236, -0.544], [4.618, 6.157, -0.544], [1.539, 6.157, -0.544], [1.539, 9.236, -0.544], [-3.079, 3.079, 0.544], [-3.079, 6.157, 0.544], [0.0, 0.0, 0.544], [0.0, 3.079, 0.544], [0.0, 6.157, 0.544], [0.0, 9.236, 0.544], [3.079, 3.079, 0.544], [3.079, 6.157, 0.544], [-3.079, 4.618, 1.633], [-3.079, 7.696, 1.633], [0.0, 1.539, 1.633], [0.0, 4.618, 1.633], [0.0, 7.696, 1.633], [0.0, 10.775, 1.633], [3.079, 4.618, 1.633], [3.079, 7.696, 1.633], [4.618, 7.696, 2.721], [-1.539, 4.618, 2.721], [-4.618, 4.618, 2.721], [1.539, 1.539, 2.721], [1.539, 4.618, 2.721], [1.539, 7.696, 2.721], [-1.539, 7.696, 2.721], [4.618, 4.618, 2.721], [-1.539, 3.079, 3.81], [-1.539, 6.157, 3.81], [-4.618, 6.157, 3.81], [1.539, 3.079, 3.81], [1.539, 6.157, 3.81], [1.539, 9.236, 3.81], [-1.539, 9.236, 3.81], [4.618, 6.157, 3.81], [0.003, -0.009, 4.896], [-0.001, 3.078, 4.897], [-3.082, 3.079, 4.902], [-3.076, 6.158, 4.9], [3.078, 3.07, 4.896], [3.076, 6.157, 4.897], [-0.001, 6.158, 4.9], [0.006, 9.237, 4.9], [-0.0, 1.527, 5.978], [3.078, 4.608, 5.979], [-0.013, 4.62, 5.991], [3.065, 7.697, 5.994], [-3.084, 4.625, 5.994], [0.006, 7.703, 5.993], [-3.07, 7.691, 6.004], [0.016, 10.77, 6.007], [4.617, 7.69, 7.053], [1.536, 4.615, 7.055], [-1.542, 10.764, 7.061], [-4.628, 7.685, 7.068], [-1.514, 7.699, 7.084], [-1.556, 4.614, 7.087], [1.531, 7.694, 7.1], [-4.593, 4.624, 7.105], [1.512, 3.064, 8.113], [4.605, 6.139, 8.113], [-1.538, 3.06, 8.148], [1.542, 6.142, 8.166], [-1.523, 6.17, 8.172], [-1.535, 9.236, 8.192], [1.568, 9.248, 8.205], [-4.626, 6.166, 8.223], [3.01, 3.031, 9.213], [0.009, 3.148, 9.247], [3.11, 6.17, 9.251], [0.018, 9.469, 9.265], [-3.046, 6.411, 9.264], [6.07, 6.123, 9.267], [0.026, 5.919, 9.292], [3.15, 8.992, 9.326], [-0.685, 1.566, 10.806], [2.558, 4.544, 10.811], [-4.543, 4.8, 11.152], [-1.506, 7.939, 11.192], [1.866, 7.432, 11.51], [-1.107, 4.456, 11.558], [1.397, 2.1, 12.254], [4.512, 5.208, 12.321], [1.495, 4.951, 12.892], [-2.888, 6.212, 13.034], [0.227, 9.298, 13.036], [-2.15, 8.625, 13.75], [-5.196, 5.517, 13.733], [2.686, 6.722, 14.13], [-0.272, 3.767, 14.126], [-3.239, 3.476, 14.183], [-0.236, 6.658, 14.245], [2.331, 4.131, 15.298], [-0.797, 1.133, 15.15], [-3.429, 6.762, 15.668], [-0.305, 9.894, 15.668], [-0.924, 4.296, 16.841], [2.157, 7.37, 16.848], [-0.784, 7.235, 16.965], [-3.838, 4.128, 16.925], [1.016, 2.323, 17.187], [4.145, 5.442, 17.178], [1.735, 4.717, 18.01], [-1.341, 1.644, 17.922], [-2.627, 5.983, 18.275], [0.476, 9.072, 18.276], [-2.469, 8.918, 18.365], [-5.534, 5.847, 18.348], [0.018, 6.42, 19.543], [-3.049, 3.35, 19.559], [0.45, 2.88, 19.922], [3.588, 5.989, 19.888]]}, "structure_relaxed_in_r2scan": {"lattice_angstrom": [[6.157, 6.157, 0.0], [-6.157, 6.157, 0.0], [4.028, -0.734, 36.417]], "species": ["Y", "Y", "Ni", "Ni", "Ni", "Ni", "Ni", "Ni", "Ni", "Ni", "Y", "Y", "Y", "Y", "Y", "Y", "Y", "Si", "Si", "Si", "Si", "Si", "Si", "Si", "Si", "C", "C", "C", "C", "C", "C", "C", "C", "Si", "Si", "Si", "Si", "Si", "Si", "Si", "Si", "C", "C", "C", "C", "C", "C", "C", "C", "Si", "Si", "Si", "Si", "Si", "Si", "Si", "Si", "C", "C", "C", "C", "C", "C", "C", "C", "Si", "Si", "Si", "Si", "Si", "Si", "Si", "Si", "C", "C", "C", "C", "C", "C", "C", "C", "Si", "Si", "Si", "Si", "Si", "Si", "Si", "Si", "C", "C", "C", "C", "C", "C", "C", "C", "Si", "Si", "Si", "Si", "Si", "Si", "Si", "Si", "C", "C", "C", "C", "C", "C", "C", "C", "Si", "Si", "Si", "Si", "Si", "Si", "Si", "Si", "C", "C", "C", "C", "C", "C", "C", "C", "Si", "Si", "Si", "Si", "Si", "Si", "Si", "Si", "C", "C", "C", "C", "C", "C", "C", "C", "Si", "Si", "Si", "Si", "Si", "Si", "Si", "Si", "C", "C", "C", "C", "C", "C", "C", "C", "Si", "Si", "Si", "Si", "Si", "Si", "Si", "Si", "Ni", "Ni", "Y", "Y", "Y", "Y", "Y", "Y", "Ni", "Ni", "Ni", "Ni", "Ni", "Ni", "Ni", "Y", "Y", "Y", "Y", "Y", "Y", "Y", "Y", "Ni", "Ni", "Ni", "Ni", "Ni", "Ni", "Ni", "Ni", "Y", "Y", "Y", "Y", "Y", "Y"], "cartesian_positions_angstrom": [[2.083, 4.2, -15.473], [-1.048, 1.112, -15.446], [-0.941, 4.104, -15.31], [2.195, 7.17, -15.226], [-5.151, 5.241, -14.905], [-2.114, 8.384, -14.861], [-4.471, 7.694, -14.252], [-1.422, 10.699, -14.21], [0.435, 5.822, -14.156], [-2.688, 2.797, -14.061], [-2.411, 5.847, -13.626], [0.399, 8.585, -13.578], [-0.024, 3.414, -12.831], [2.898, 6.232, -12.654], [-5.925, 6.009, -12.526], [-2.904, 9.124, -12.22], [-3.124, 3.176, -11.548], [-1.234, 7.661, -10.409], [1.181, 7.63, -10.365], [1.344, 4.59, -10.355], [-1.137, 4.69, -10.37], [-1.33, 10.847, -10.318], [-1.236, 1.456, -10.322], [1.308, 1.553, -10.324], [1.15, 10.842, -10.245], [-1.539, 9.235, -9.297], [-1.526, 3.086, -9.311], [1.525, 9.23, -9.295], [1.522, 6.138, -9.246], [1.528, 3.077, -9.219], [-1.495, 6.163, -9.259], [-4.646, 6.187, -9.196], [4.634, 6.166, -9.164], [-3.059, 6.16, -8.209], [-3.07, 9.232, -8.193], [-3.078, 3.081, -8.206], [3.066, 6.164, -8.179], [-0.011, 9.232, -8.171], [-0.008, 3.082, -8.146], [0.005, 6.154, -8.129], [6.154, 6.17, -8.082], [-3.073, 4.617, -7.109], [-3.065, 7.693, -7.096], [3.078, 4.616, -7.09], [3.071, 7.709, -7.095], [0.002, 7.704, -7.068], [-0.008, 4.614, -7.056], [0.004, 10.76, -7.055], [-0.007, 1.559, -7.038], [-4.607, 4.612, -5.992], [-4.604, 7.702, -5.988], [1.544, 4.614, -5.989], [-1.542, 7.698, -5.989], [-1.548, 4.618, -5.987], [4.61, 4.614, -5.986], [1.542, 7.705, -5.988], [4.604, 7.704, -5.98], [-1.548, 3.083, -4.894], [-1.543, 6.158, -4.9], [-4.613, 6.156, -4.904], [1.546, 3.08, -4.895], [1.542, 6.159, -4.903], [1.545, 9.237, -4.896], [-1.543, 9.234, -4.896], [4.613, 6.158, -4.9], [0.0, 0.0, -3.81], [0.0, 3.079, -3.81], [-3.079, 3.079, -3.81], [-3.079, 6.157, -3.81], [3.079, 3.079, -3.81], [3.079, 6.157, -3.81], [0.0, 6.157, -3.81], [0.0, 9.236, -3.81], [0.0, 1.539, -2.721], [0.0, 4.618, -2.721], [-3.079, 4.618, -2.721], [-3.079, 7.696, -2.721], [3.079, 4.618, -2.721], [3.079, 7.696, -2.721], [0.0, 7.696, -2.721], [0.0, 10.775, -2.721], [1.539, 10.775, -1.633], [1.539, 1.539, -1.633], [4.618, 7.696, -1.633], [-1.539, 4.618, -1.633], [-1.539, 7.696, -1.633], [4.618, 4.618, -1.633], [1.539, 4.618, -1.633], [1.539, 7.696, -1.633], [-4.618, 6.157, -0.544], [1.539, 3.079, -0.544], [-1.539, 3.079, -0.544], [-1.539, 6.157, -0.544], [-1.539, 9.236, -0.544], [4.618, 6.157, -0.544], [1.539, 6.157, -0.544], [1.539, 9.236, -0.544], [-3.079, 3.079, 0.544], [-3.079, 6.157, 0.544], [0.0, 0.0, 0.544], [0.0, 3.079, 0.544], [0.0, 6.157, 0.544], [0.0, 9.236, 0.544], [3.079, 3.079, 0.544], [3.079, 6.157, 0.544], [-3.079, 4.618, 1.633], [-3.079, 7.696, 1.633], [0.0, 1.539, 1.633], [0.0, 4.618, 1.633], [0.0, 7.696, 1.633], [0.0, 10.775, 1.633], [3.079, 4.618, 1.633], [3.079, 7.696, 1.633], [4.618, 7.696, 2.721], [-1.539, 4.618, 2.721], [-4.618, 4.618, 2.721], [1.539, 1.539, 2.721], [1.539, 4.618, 2.721], [1.539, 7.696, 2.721], [-1.539, 7.696, 2.721], [4.618, 4.618, 2.721], [-1.539, 3.079, 3.81], [-1.539, 6.157, 3.81], [-4.618, 6.157, 3.81], [1.539, 3.079, 3.81], [1.539, 6.157, 3.81], [1.539, 9.236, 3.81], [-1.539, 9.236, 3.81], [4.618, 6.157, 3.81], [-0.001, -0.007, 4.901], [-0.002, 3.077, 4.901], [-3.082, 3.076, 4.901], [-3.077, 6.162, 4.9], [3.077, 3.072, 4.901], [3.077, 6.155, 4.901], [-0.003, 6.155, 4.901], [0.003, 9.239, 4.9], [-0.003, 1.53, 5.98], [3.076, 4.608, 5.981], [-0.011, 4.615, 5.991], [3.068, 7.692, 5.99], [-3.08, 4.624, 5.973], [-0.0, 7.701, 5.974], [-3.076, 7.694, 6.0], [0.004, 10.771, 6.0], [4.614, 7.692, 7.068], [1.534, 4.612, 7.069], [-1.549, 10.767, 7.078], [-4.631, 7.688, 7.08], [-1.515, 7.702, 7.081], [-1.563, 4.611, 7.082], [1.518, 7.689, 7.084], [-4.593, 4.622, 7.084], [1.508, 3.069, 8.134], [4.593, 6.148, 8.132], [-1.555, 3.068, 8.156], [1.525, 6.144, 8.157], [-1.518, 6.166, 8.149], [-1.542, 9.232, 8.194], [1.565, 9.24, 8.153], [-4.624, 6.154, 8.198], [3.006, 3.024, 9.248], [-0.008, 3.143, 9.268], [3.084, 6.212, 9.258], [0.044, 9.463, 9.254], [-3.041, 6.377, 9.252], [6.082, 6.091, 9.261], [0.01, 5.906, 9.29], [3.097, 8.987, 9.295], [-0.498, 1.503, 10.852], [2.585, 4.588, 10.82], [-4.602, 4.85, 11.206], [-1.515, 7.927, 11.184], [1.885, 7.502, 11.504], [-1.118, 4.444, 11.542], [1.451, 2.166, 12.348], [4.477, 5.226, 12.393], [1.476, 4.993, 12.904], [-2.872, 6.246, 13.103], [0.231, 9.335, 13.102], [-2.094, 8.635, 13.74], [-5.177, 5.54, 13.753], [2.708, 6.749, 14.126], [-0.26, 3.765, 14.125], [-3.218, 3.513, 14.248], [-0.214, 6.659, 14.278], [2.359, 4.136, 15.29], [-0.768, 1.136, 15.16], [-3.414, 6.788, 15.695], [-0.293, 9.909, 15.696], [-0.903, 4.304, 16.847], [2.168, 7.375, 16.853], [-0.779, 7.249, 16.99], [-3.838, 4.148, 16.962], [1.015, 2.351, 17.208], [4.131, 5.455, 17.176], [1.749, 4.705, 17.966], [-1.316, 1.637, 17.897], [-2.59, 5.968, 18.252], [0.503, 9.046, 18.258], [-2.459, 8.924, 18.375], [-5.531, 5.862, 18.353], [0.063, 6.386, 19.549], [-3.016, 3.326, 19.542], [0.47, 2.884, 19.943], [3.598, 5.978, 19.872]]}}], "notes_on_the_results": {"notes": ["the search could add or remove atoms at the chemical potentials given, as if from a reservoir, and the interface energy includes what that gained; had the two crystals been their only source, with pure elements left over, the same cells would give 1.77 J/m², or less if those elements reacted in turn"]}, "run_times": ["structure search with the learned potential PET-MAD, 3 runs (125 to 206 atoms): 723 to 1,358 s each on 16 vCPUs (AMD EPYC, Intel Xeon).", "r²SCAN relaxation in our DFT code, 3 runs (125 to 206 atoms): 66 to 260 s each on 16 vCPUs (AMD EPYC).", "r²SCAN single point in our DFT code (125 atoms): 264 s on 16 vCPUs (AMD EPYC).", "r²SCAN single point in our DFT code, 2 runs (190 to 206 atoms): 186 to 224 s each on 16 vCPUs (AMD EPYC)."]}